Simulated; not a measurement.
{"formula": "Sr5Zn4In", "space_group": "P4/mmm", "property": "plasma frequency and Fermi velocity", "method": {"name": "r²SCAN", "program": "The DFT code and BoltzTraP2 26.3.1", "known_error": "In our tests on 28 metals, its plasma frequencies missed the measured ones by 13% in the median and were mostly too high, most of all in the magnets Fe and FeSn, at 1.7 and 2.6 times the measured."}, "notes": ["BoltzTraP2 interpolated the bands from 200 irreducible k-points. The sums over the Fermi surface are at 300 K, without spin–orbit coupling. The plasma frequency is Drude's, unscreened. All electrons are taken to have one mean free path λ, which isn't calculated. Correlations that make electrons heavier are left out."], "structure": {"cell": {"a": 3.908, "c": 19.739}, "sites": [["Sr", "1a", 0, 0, 0], ["Sr", "2g", 0, 0, 0.1966], ["Sr", "2g", 0, 0, 0.3922], ["Zn", "2h", 0.5, 0.5, 0.0972], ["Zn", "2h", 0.5, 0.5, 0.2948], ["In", "1d", 0.5, 0.5, 0.5]], "relaxed_in": "r²SCAN", "starting_structure": "a calculated one from the Alexandria database"}, "values": {"plasma_frequency_eV": 4.59, "rms_fermi_velocity_1e5_m_per_s": 6.07, "resistivity_times_mean_free_path_1e-16_ohm_m2": 16.0, "lowest_plasma_frequency_eV": 4.17, "highest_plasma_frequency_eV": 4.79, "resistivity_times_mean_free_path_along_best_axis_1e-16_ohm_m2": 14.0, "resistivity_times_mean_free_path_along_worst_axis_1e-16_ohm_m2": 22.3}, "ground_state": {"method": "r²SCAN", "program": "dft", "energy_above_hull_meV_per_atom": 51, "magnetic_order": "none"}, "notes_on_the_results": {"notes": ["The plasma frequency is 4.79 eV in the ab plane and 4.17 along c, with a root mean square of 4.59. On their own k-mesh, these sums have 0.66 states per eV and atom at the Fermi level.", "The resistivity times λ is 14.0 × 10⁻¹⁶ Ω m² in the ab plane and 22.3 along c, with a harmonic mean of 16.0."]}, "run_times": {"this_property": ["r²SCAN single point with band energies (10 atoms, 144 k-points, bands at 44 k-points): 22 s on 4 vCPUs (AMD EPYC).", "r²SCAN single point with band energies, 4 runs (10 atoms, 144 k-points): from 12 s (bands at 200 k-points) to 20 s (bands at 320 k-points) on 16 vCPUs (AMD EPYC), summing to 62 s.", "BoltzTraP2, band interpolation and Boltzmann transport, 3 runs (10 atoms, 11 bands): from 13 s (44 irreducible k-points) to 14 s (84 irreducible k-points) on 4 vCPUs (AMD EPYC), summing to 40 s.", "Together these used 21 vCPU-minutes."]}}